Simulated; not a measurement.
{"step": "Al(CH3CH(CH2)CH3)(EtCp)* → Al(CH3CH(CH2)CH3)* + (EtCp)*", "abbreviations": {"CH3CH(CH2)CH3": "isobutyl, C4H9", "EtCp": "ethylcyclopentadienyl, C7H9"}, "face": "NiAl(100)", "about": "Part of a network of reactions for the thermal atomic layer deposition of NiAl on itself. The slab was cut from the crystal at rev-vdW-DF2's lattice (a = 2.881 Å), and is 8.6 Å thick, with its lowest 57% of atoms held and Al outermost. In rev-vdW-DF2 its surface energy is 26% above that of the lowest face that was tried, (110), at chemical potentials midway between those of the film's equilibria with its two neighbouring solids. In rev-vdW-DF2's tests of this slab with Cl, CO and an adatom, a finer k-mesh than the energies' moved an energy of adsorption by up to 0.02 eV (1.4%), a wider cell (where the site was the same) by 0.007 eV (0.4%), and more held layers by 0.03 eV (1.9%), where the percentages are of those energies' mean size.", "method": "Plane-wave PAW DFT in our DFT code. rev-vdW-DF2 made the structures and vibrations, from starts that learned potentials proposed, and r²SCAN+rVV10, optB88-vdW and RPBE are single points on those structures. optB88-vdW is close kin to rev-vdW-DF2, so their agreement shows little, and RPBE has no dispersion, so it binds large fragments too weakly. A star marks what is adsorbed. Each fragment is alone in its cell on a clean face, where a film that grows is crowded and rough. Energies are electronic, with no zero-point energy unless they say so. The slab is Al72Ni54, with its lowest 72 atoms held, in a cell of 1.49 nm² by 30 Å, with a dipole correction. Its k-mesh is 2×2 shifted for structures and 3×3 shifted for energies, which are extrapolated from a Gaussian smearing of 0.2 eV. Each energy had a search for lower electronic states. rev-vdW-DF2's also tested for a magnet, and the other methods have spin only where it found one. Wavenumbers are with the slab held still, so by the reduced mass the stretch of a bond to one of its atoms is too low, by up to about half where that atom is much the lighter. Reactants and products are each at their lowest found, and apart, from runs that aren't among those timed here. Atoms count as bonded within 1.22 times the sum of their covalent radii plus 0.1 Å, and hollows of different stacking aren't told apart.", "search": "The learned potential PET-MAD began 32 scans, and refined the lowest, which it also tried at 24 other places. Another learned potential climbed from 32 copies of the lowest tops. DFT tried 5 of the lowest paths, and a lower one may exist. Moves between sites and conformers are taken to be faster than the step. One calculator jumped between all these structures, which is the likely cause of any warning on its trajectory's energy.", "known_errors": ["Against 15 barriers of small molecules on Ru, Rh, Ir and NiAl, derived from measurements (three are those of functionals that match molecular beams, one of them RPBE), the mean absolute error was 0.41 eV (46% of the mean size) in rev-vdW-DF2, 0.50 (55%) in r²SCAN+rVV10, 0.35 (39%) in optB88-vdW and 0.16 (18%) in RPBE. On average rev-vdW-DF2 put the 7 from the gas 0.56 eV (77%) too low, the 5 splittings on the surface 0.29 eV (31%) too low and the 3 recombinations 0.28 eV (22%) too high. In rev-vdW-DF2, 29 differences between them of over 0.2 eV (0.87 on average) were 58% off, and 86% had the right sign. So rev-vdW-DF2 missed our pass mark (0.2 eV and 25%, with differences under 50% off and 85% right in sign). RPBE met it. Trends between faces are barely tested. No measured case had a halogen, a precursor or a large ligand, or was on Mo or a silicide.", "In all 26 whole reactions that were checked against tabulated enthalpies (of metal halides, carbonyls and RuO₄), all four methods put the way from the gaseous precursor to the film too far uphill, by a mean 1.6 to 1.9 eV a molecule (47% to 57% of the mean size). Their spread doesn't show this error, and how it's shared among the steps is unknown.", "A random 162 steps were searched again on PET-MAD alone, about three times as hard and from another seed. In rev-vdW-DF2 its top was over 0.1 eV lower (about 14% of a typical barrier) in 24, and that much higher in 11. Only 10 of the lower ones were converged saddles that lead to the products, and those were at most 0.5 eV lower.", "As a test of the program alone, VASP made r²SCAN+rVV10 single points on the same structures for 1099 steps of smaller fragments without spin. Its barriers differed from our DFT code's by a mean 0.004 eV (0.6% of their mean size), and by at most 0.03."], "outcome": "On the lowest proposed path DFT found no saddle, and its start relaxed straight to the products. The top is no stationary point: DFT relaxed it with its reacting coordinates held where PET-MAD's path was highest, and with springs on any other bond within the adsorbate that was about to part.", "top_above_the_reactants_eV": {"r²SCAN+rVV10": -0.03, "optB88-vdW": 0.21, "RPBE": 0.04}, "reaction_energy_eV": {"rev-vdW-DF2": -1.13, "r²SCAN+rVV10": -1.28, "optB88-vdW": -1.1, "RPBE": -1.5, "range": "0.40 eV, 32% of their mean size (0.18 eV without RPBE)", "signs": "agree"}, "rates": {"about": "By transition-state theory, at kT/h over the highest in free energy of the top and the two sides, with no tunnelling, diffusion or count of equivalent paths. Where two fragments meet, a constant is per site, and is to be multiplied by both coverages. The adsorbate's atoms vibrate harmonically on a rigid slab, with imaginary modes and those under 50 cm⁻¹ raised to that, which understates the entropy of what is loosely bound.", "°C": [200, 300, 400], "forward": {"rev-vdW-DF2_zero_point_change_to_the_top_eV": 0.05, "rev-vdW-DF2_prefactor_over_the_top_at_300_°C_per_s": "9.3e+12", "log10_rate_constant_per_s": {"rev-vdW-DF2": [10.9, 11.3, 11.6], "r²SCAN+rVV10": [12.7, 12.8, 12.8], "optB88-vdW": [10.2, 10.7, 11.1], "RPBE": [12.0, 12.2, 12.4], "range": [2.5, 2.1, 1.7], "range_without_RPBE": [2.5, 2.1, 1.7]}}, "backward": {"rev-vdW-DF2_zero_point_change_to_the_top_eV": 0.0, "rev-vdW-DF2_prefactor_over_the_top_at_300_°C_per_s": "1.9e+12", "log10_rate_constant_per_s": {"rev-vdW-DF2": [-1.2, 1.2, 2.8], "r²SCAN+rVV10": [-1.0, 1.3, 3.0], "optB88-vdW": [-1.6, 0.8, 2.5], "RPBE": [-4.0, -1.2, 0.8], "range": [3.0, 2.5, 2.2], "range_without_RPBE": [0.6, 0.5, 0.5]}}}, "in_rev-vdW-DF2": {"apart": {"Al(CH3CH(CH2)CH3)(EtCp)*": "Al to 2 Al; C to 1 Al (×4)", "Al(CH3CH(CH2)CH3)*": "Al to 4 Al", "(EtCp)*": "C to 1 Al (×4)"}, "along_the_path": {"top": {"eV_against_the_top_on_the_structures_mesh": 0.0, "parting_Al1–C29_Å": 2.51, "bonded": "Al to 4 Al; C to 1 Al (×4)"}, "after": {"eV_against_the_top_on_the_structures_mesh": -1.24, "parting_Al1–C29_Å": 4.62, "bonded": "Al to 4 Al; C to 1 Al (×4)"}}, "at_the_top": {"bonds_to_the_slab_Å": {"Al1–Al(s)": [2.58, 2.59, 3.04, 3.11], "C23–Al(s)": [2.51], "C25–Al(s)": [2.05], "C27–Al(s)": [2.07], "C29–Al(s)": [2.1]}, "own_bonds_Å": {"Al1–C2": 1.98, "C2–C5": 1.54, "C5–C7": 1.53, "C5–C11": 1.53, "C15–C19": 1.53, "C19–C22": 1.5, "C22–C23": 1.38, "C23–C25": 1.49, "C25–C27": 1.58, "Al1–C29": 2.51, "C22–C29": 1.49, "C27–C29": 1.58}, "bader_charge_e": "not given, as its basins were doubtful", "work_function_eV": {"clean": 4.24, "with_it": 3.87}, "largest_move_of_a_slab_atom_Å": 0.12, "wavenumbers_cm-1": "29 42 49 75 77 89 101 121 125 151 174 187 189 203 228 242 269 291 322 345 372 407 415 437 530 539 595 619 646 705 739 782 799 804 841 860 895 913 928 936 950 967 985 991 1027 1037 1042 1055 1137 1138 1152 1158 1180 1208 1230 1237 1259 1301 1309 1332 1343 1360 1363 1386 1391 1429 1435 1440 1445 1446 1451 1513 2824 2826 2852 2902 2903 2904 2911 2923 2926 2939 2945 2968 2985 2989 2990 3001 3012 3076", "structure_Å": "Al1 0.00 0.00 1.96; C2 0.36 0.04 3.91; H3 0.17 -1.00 4.25; H4 -0.33 0.69 4.48; C5 1.82 0.42 4.20; H6 2.48 -0.11 3.47; C7 2.06 1.92 4.00; H8 1.42 2.51 4.69; H9 1.82 2.25 2.97; H10 3.10 2.20 4.20; C11 2.24 -0.02 5.60; H12 1.63 0.49 6.36; H13 3.30 0.23 5.80; H14 2.12 -1.10 5.73; C15 -5.92 1.44 3.50; H16 -5.69 2.21 4.26; H17 -6.62 0.72 3.94; H18 -6.44 1.94 2.66; C19 -4.65 0.73 3.03; H20 -4.16 0.24 3.89; H21 -4.91 -0.10 2.35; C22 -3.61 1.60 2.39; C23 -3.63 2.97 2.27; H24 -4.47 3.59 2.59; C25 -2.31 3.54 1.90; H26 -1.99 4.32 2.62; C27 -1.33 2.31 1.91; H28 -0.68 2.38 2.80; C29 -2.28 1.05 2.00; H30 -2.01 0.31 2.79; Al(s) -0.39 2.34 0.06; Al(s) 1.64 0.37 0.01; Al(s) -2.44 0.29 0.05; Al(s) -0.43 -1.72 0.07; Al(s) -4.48 2.37 -0.01; Al(s) -2.43 4.38 0.04"}}, "notes": ["Whatever has over nine atoms other than H is in a wider cell than the rest. Each energy is taken against its own cell's clean slab.", "Another path has a saddle in rev-vdW-DF2, at +0.27 eV from this top."], "doubts": ["Some of these results are doubtful; see the notes after them."], "notes_on_the_results": {"doubts": ["Al(CH3CH(CH2)CH3)(EtCp)* has a ring that lies on the slab, and holds its Al by only one carbon, so it's well on the way to splitting."]}, "run_times": ["a search for a fragment's poses with the learned potential PET-MAD (156 atoms): 1,631 s on 16 vCPUs (AMD EPYC).", "a search for a step's saddles with the learned potential PET-MAD (156 atoms): 1,842 s on 16 vCPUs (Intel Xeon).", "rev-vdW-DF2 search for a saddle and its ends in our DFT code, with the learned potential PET-MAD choosing the steps, 2 runs (156 atoms): 1,596 to 9,170 s each on 16 vCPUs (Intel Xeon).", "rev-vdW-DF2 relaxation of a slab in our DFT code (126 atoms): 69 s on 16 vCPUs (Intel Xeon).", "rev-vdW-DF2 single point on a slab in our DFT code, with a search for lower electronic states, 2 runs (126 atoms): 56 to 1,028 s each on 16 vCPUs (Intel Xeon).", "r²SCAN+rVV10 single point on a slab in our DFT code, with a search for lower electronic states, 2 runs (126 to 156 atoms): 351 to 805 s each on 16 vCPUs (AMD EPYC, Intel Xeon).", "optB88-vdW single point on a slab in our DFT code, with a search for lower electronic states, 2 runs (126 to 156 atoms): 196 to 435 s each on 16 vCPUs (Intel Xeon).", "RPBE single point on a slab in our DFT code, with a search for lower electronic states, 2 runs (126 to 156 atoms): 76 to 280 s each on 16 vCPUs (AMD EPYC, Intel Xeon).", "searches for saddles and their ends with a learned potential, and not DFT (156 atoms): 34 s on one shared H100.", "a run of our DFT code that needed more memory (156 atoms): 805 s on 16 vCPUs (AMD EPYC).", "rev-vdW-DF2 single point on a slab in our DFT code, with a search for lower electronic states (156 atoms): 343 s on 32 vCPUs (AMD EPYC).", "rev-vdW-DF2 force constants of an adsorbate by finite differences in our DFT code, 5 runs (156 atoms): 1,009 to 1,527 s each on 16 vCPUs (AMD EPYC, Intel Xeon)."]}